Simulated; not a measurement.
{"formula": "Dy(IO3)3", "space_group": "P2_1/c", "property": "point defect", "of": {"defect": "O vacancy", "site": ["O", "4e", 0.2217, 0.2119, 0.8234]}, "method": {"name": "HSE06 supercell at one k-point, with the atoms held where r²SCAN left them after a search in PBEsol, and corrected for its size", "program": "VASP 6.6.1, with our DFT code for the band gap and the permittivities, and pydefect 0.10.1 for the correction", "known_error": "Seven anion vacancies' levels were 0.5 eV from measured ones on average."}, "notes": ["Charges from +2 to 0 were calculated, in a supercell of 104 atoms whose images lie 11.1 Å apart. There, at one mean-value k-point, away from Γ, VASP relaxed seven defect structures with PBEsol, and then, with r²SCAN, the best at each charge that the defect held. A relaxation stops, often at its first step in the second functional, once it is predicted to gain under 4 meV more in the first or 8 meV in the second, and that gain is counted. One that runs out of steps may have up to 50 meV left. The size correction (after Kumagai and Oba) uses a static permittivity of 8.3 to 9.8 by axis. Of three sites it is on the one that is lowest at a charge of +2, by 0.05 and 0.19 eV in PBEsol. Its other charges were started only there, and on another site its levels may differ. Of the nine sites that O has, only three were calculated.", "Only the nearest neighbours are listed, so longer bonds may be left out.", "The remaining notes are on the crystal's structure and ground state.", "Dy is calculated as trivalent, with its 4f electrons held in the core, so their moment and levels are left out. Its PAW file is pslibrary's, regenerated with an added f projector that was set by agreement with VASP.", "The gap in r²SCAN is usually too narrow, but the 4f levels that are left out, above all Pr's and Tb's, can really lie inside a wide gap, and make the real one narrower still.", "The ground state's values with spin–orbit coupling are our DFT code's without it, plus the changes that VASP finds in r²SCAN, since our DFT code can't add it with our PAW files that hold 4f electrons in the core."], "caution": "Some of these results are doubtful; see the notes after them.", "values": {"host_band_gap_eV": 4.9, "stable_charges": [2, 1, 0], "further_charges_may_be_stable": true, "transition_levels": [{"charges": "+2/+1", "above_valence_band_eV": 1.74, "below_conduction_band_eV": 3.16}, {"charges": "+1/0", "above_valence_band_eV": 2.06, "below_conduction_band_eV": 2.85}]}, "structure": {"cell": {"a": 7.072, "b": 8.544, "c": 13.354, "beta": 99.3}, "sites": [["Dy", "4e", 0.17, 0.2426, 0.1452], ["I", "4e", 0.1641, 0.704, 0.1107], ["I", "4e", 0.2683, 0.025, 0.8894], ["I", "4e", 0.3298, 0.5448, 0.8558], ["O", "4e", 0.0206, 0.5268, 0.3893], ["O", "4e", 0.0313, 0.167, 0.4915], ["O", "4e", 0.1503, 0.6971, 0.8233], ["O", "4e", 0.1489, 0.5236, 0.1807], ["O", "4e", 0.2217, 0.2119, 0.8234], ["O", "4e", 0.3221, 0.0847, 0.0201], ["O", "4e", 0.3369, 0.0307, 0.2296], ["O", "4e", 0.3664, 0.6633, 0.0474], ["O", "4e", 0.4675, 0.1716, 0.6399]], "relaxed_in": "r²SCAN", "starting_structure": "a calculated one from the Materials Project"}, "ground_state": {"method": "r²SCAN", "program": "our DFT code", "energy_above_hull_meV_per_atom": 0, "magnetic_order_without_4f_moments": "none"}, "notes_on_the_results": {"notes": ["VASP then ran HSE06 on three of the defect's structures and on the perfect cell, with the atoms held. Those are the states that were stable in r²SCAN or might become so, and the hybrid hasn't tested any other charge. The valence-band top is the perfect cell's highest level, moved by r²SCAN's step from its k-point to the true top, and the gap of 4.9 eV is HSE06's by our DFT code. These values leave out spin–orbit coupling, which narrows the ground state's gap by 0.05 eV. The 4f electrons of Dy are held in the core, so any band edge, level or trapping that they would bring is left out.", "As the Fermi level rises through the gap, the defect's charge goes from +2 to +1, then 0. (+2/+1) lies 1.74 eV above the valence-band top and 3.16 eV below the conduction-band bottom. (+1/0) lies 2.06 eV above the valence-band top and 2.85 eV below the conduction-band bottom. No negative state was found to be stable in the gap.", "Counting from the valence-band top, the study from r²SCAN's energies, in the same gap, has (+2/+1) at 1.65 eV; (+1/0) at 2.07 eV.", "At a charge of +2, one I atom nearby moves 1.0 Å away from the site, and then has 3 O at 1.78 to 1.94 Å. At a charge of +1, with one unpaired electron and 91% of the atoms' spin on one I and two O, one O atom nearby moves 1.0 Å, to lie between two empty sites, and then has 1 I at 1.81 Å and 1 Dy at 2.27 Å, while one other O atom moves 0.6 Å. At a charge of 0, its nearest I (at first 1.83 Å away) moves about 0.3 Å outwards.", "No run was made at a negative charge, since the search stops where PBEsol shows no level of the defect's own for more electrons, so such a state isn't ruled out.", "HSE06 often makes so wide a gap too narrow, by a few tenths of an eV or, in the widest, by over 2 eV, so levels may lie further from one edge or both than is given, and one just inside the true gap may be missed.", "Another form of this crystal is 5 meV per atom lower, so this one may be unstable to a distortion that this supercell can't hold."]}, "run_times": {"this_property": ["Our DFT code, r²SCAN single point (52 atoms, 18 k-points): 11 s on 16 vCPUs (AMD EPYC).", "Our DFT code, HSE06 single point with band energies (52 atoms, 12 k-points, bands at 3 k-points): 6.0 min on 32 vCPUs (AMD EPYC).", "Our DFT code, r²SCAN single point with band energies (52 atoms, 24 k-points, bands at 4 k-points): 29 s on 16 vCPUs (AMD EPYC).", "Our DFT code, r²SCAN DFPT Γ-point phonons, permittivity and Born charges with their ground state (52 atoms, 18 k-points, 32-point k-mesh for the field's response in a reduced basis): 1.8 h on 16 vCPUs (AMD EPYC).", "pydefect, finite-size charge corrections, 10 runs: 2 to 3 s each on 4 vCPUs (AMD EPYC), summing to 25 s.", "Its runs, timed or not, include those on the perfect crystal, and the semilocal search for the defect's structures."]}}